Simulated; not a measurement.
{"formula": "NaMnGe2O6", "space_group": "C2/c", "property": "orbital make-up of the electronic states", "method": {"name": "r²SCAN+U (U = 1.7 eV on Mn), with Löwdin's projections of the states", "program": "our DFT code", "known_error": "In our tests on eleven compounds of Cr to Ni, VASP's U, which acts on other orbitals than our DFT code's, gave the d states 1 to 9 points more of the valence edge, in one made the lowest empty state another band's, and moved the d states' centre up by up to 0.4 eV and the anion's p down by up to 0.6 in the five where those were compared, while another choice of orbitals often changes a share by 10 to 60% of itself."}, "notes": ["Our DFT code projects the states on free atoms' orbitals, made orthogonal by Löwdin's method, and our own script averages over energy, so counts and shares are approximate.", "A shell's centre is the mean energy of the middle 80% of its filled states, over all its element's atoms, and its marks are the means around their 10% and 90% points. Its count includes its share of the bonds, so a formally empty shell has one too.", "What a shell has below the lowest energy that is counted, as in the 2s bands of N, O and F, is left out, so its count can be short.", "Energies are from the valence-band top, and states are counted down to −12 eV, or −17 for Ge 4s. A shell may have gaps between its marks, so its centre is a mean and needn't be a level. Weight in a distant band can pull a mark far out, and the centre too.", "The U lowers the filled states of the shell that it acts on and raises the empty ones, so these figures depend on its size.", "The shares of the highest filled and the lowest empty state are means over any states that are degenerate with them. Those within 0.3 eV can differ, since a flatter band nearby can outweigh that state.", "The rest of the states lies in shells that aren't named, such as most elements' outer s, or in no orbital, as between the atoms. Most metals' empty p shells aren't projected on, so their neighbours' counts and shares take in part of that weight.", "The remaining notes are on the crystal's structure and ground state.", "In our tests on oxides, the gap in r²SCAN with a U missed measured ones by 0.5 eV on average, and was about as often too wide as too narrow.", "r²SCAN+U can choose the wrong magnetic order, or give one to a crystal that really has none."], "caution": "The crystal's structure or ground state is in some doubt; see the notes after the results.", "values": {"filled_shells": {"Mn 3d": {"electrons_per_atom": 4.9, "centre_eV": -3.73, "lower_mark_eV": -6.0, "upper_mark_eV": -1.1}, "Ge 4s": {"electrons_per_atom": 0.5, "centre_eV": -8.45, "lower_mark_eV": -9.7, "upper_mark_eV": -5.7}, "Ge 4p": {"electrons_per_atom": 1.0, "centre_eV": -5.29, "lower_mark_eV": -6.9, "upper_mark_eV": -2.9}, "O 2p": {"electrons_per_atom": 5.1, "centre_eV": -3.5, "lower_mark_eV": -6.7, "upper_mark_eV": -1.6}}, "shares_within_0.3_eV_of_the_valence_band_top_percent": {"O 2p": 56, "Mn 3d": 39, "Ge 4p": 1, "the rest": 4}, "shares_within_0.3_eV_of_the_conduction_band_bottom_percent": {"Mn 3d": 55, "O 2p": 32, "Ge 4p": 3, "Ge 4s": 2, "the rest": 8}, "shares_of_the_highest_filled_state_percent": {"O 2p": 59, "Mn 3d": 37, "Ge 4p": 1, "the rest": 3}, "shares_of_the_lowest_empty_state_percent": {"Mn 3d": 58, "O 2p": 28, "Ge 4s": 3, "Ge 4p": 3, "the rest": 8}, "other_spins_edge_below_the_valence_band_top_eV": 1.27, "other_spins_edge_above_the_conduction_band_bottom_eV": 1.87, "top_and_bottom_have_opposite_spins": false}, "structure": {"cell": {"a": 9.854, "b": 8.716, "c": 5.597, "beta": 104.77}, "sites": [["Na", "4e", 0, 0.1967, 0.25], ["Mn", "4e", 0, 0.588, 0.25], ["Ge", "8f", 0.2083, 0.0932, 0.7564], ["O", "8f", 0.1092, 0.419, 0.1535], ["O", "8f", 0.1353, 0.0148, 0.9856], ["O", "8f", 0.1379, 0.2743, 0.6847]], "relaxed_in": "r²SCAN+U (U = 1.7 eV on Mn)", "starting_structure": "a calculated one from the Materials Project"}, "ground_state": {"method": "r²SCAN+U", "program": "our DFT code", "energy_above_hull_meV_per_atom": 3, "magnetic_order": "ferromagnetic"}, "notes_on_the_results": {"notes": ["The remaining notes are on the crystal's structure and ground state.", "The electrons with a U may settle in several states, and this is the lowest that a search found in this cell."]}, "run_times": {"this_property": ["Our DFT code, r²SCAN+U single point with density of states (20 atoms, 80 k-points, 810-point k-mesh for the density of states, spin-polarised): 64 s on 16 vCPUs (AMD EPYC)."]}}